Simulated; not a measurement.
{"material": "amorphous Si₆₁Ba₃₉ oxide", "nominal_atomic_percent": {"Ba": 14.94, "O": 61.69, "Si": 23.37}, "how_its_cells_were_made": "The learned potential PET-MAD-S 1.6 cooled 6 melts of about 100 atoms (starting temperature 3900 to 4500 K) at 86 to 98 K/ps, with its pressure corrected to DFT's, to 45% of their starting temperature, and then to 300 K in a few ps. VASP, in r²SCAN+rVV10 without spin, then relaxed each glass's atoms and volume at 0 K. Springs kept the hot anions from pairing. So fast a quench leaves more disorder than a real glass has, and the composition may really crystallise or unmix.", "cells": 6, "density": {"method": "The volume that VASP's r²SCAN+rVV10 gave after the learned potential's quench.", "known_error": "It was 4% from the measured density (root mean square) in 45 oxide glasses and dense films.", "g_per_cm3": 3.83}, "thermal_conductivity": {"method": "Calculated by the harmonic theory of Allen and Feldman, in r²SCAN+rVV10 without spin, by our plane-wave PAW DFT code. That relaxed each cell's atoms again at its volume, to 0.003 eV/Å, and found its force constants by perturbation theory, at 500 eV and Γ. They were interpolated to 4×4×4 wavevectors, with the long-ranged forces of the Born charges. A mode's diffusivity sums its couplings to the others by the heat flux, and we gave that sum's delta function a Gaussian's standard deviation of 1.2 meV, which is four spacings of the lower half of the modes. The modes have Bose–Einstein statistics, and the structure is frozen at every temperature. Anharmonicity, the long free paths of sound waves, any electrons' heat and a film's interfaces are left out.", "known_error": "It usually reads low, and it failed its check on films. For about 55 bulk oxide glasses at room temperature, it gave a median 0.8 of the measured value, and 0.65 to 1.1 for eight in ten. About a quarter of those were measured as diffusivities, which we multiplied by our own heat capacities. For 19 oxide and nitride films the median was 0.8 too, but that range was 0.5 to 1.6, and it predicted the changes between one laboratory's films no better than assuming none. In–Zn and In–Ga–Zn oxides read 0.45 to 0.75, and no oxide of Hf or Zr could be checked. Other temperatures are nearly unchecked, and the cold values can be much lower still, as Si₃N₄'s was at 100 K.", "numerical_tests": "In tests on three to fourteen oxide cells each, other k-points, a higher cutoff or HSE06 moved the value at 300 K by under 2%. Twice the atoms moved Al₂O₃'s by 2%, and SiO₂'s by −1 ± 8%. VASP's force constants, with our own sum, agreed within 3% in two cells.", "cautions": ["Some of these results are doubtful; see the notes after them."], "at_300_k_w_per_m_k": 0.49, "its_standard_error_over_the_cells": 0.01, "by_cell_at_300_k_w_per_m_k": {"1": 0.521, "2": 0.452, "3": 0.508, "4": 0.504, "5": 0.458, "6": 0.495}, "thermal_diffusivity_at_300_k_mm2_per_s": 0.279, "by_temperature_w_per_m_k": {"100 K": 0.297, "150 K": 0.371, "200 K": 0.422, "250 K": 0.46, "300 K": 0.49, "400 K": 0.531, "500 K": 0.558, "600 K": 0.576}, "notes_on_the_results": {"cautions": ["In cells 1, 3 and 6, some interpolated modes away from Γ are imaginary, and are left out."]}}, "minimum_thermal_conductivity": {"method": "Cahill and Pohl's formula, for comparison, with the speeds of sound from Voigt's averages of VASP's r²SCAN+rVV10 elastic constants. For those a learned potential proposed how the ions follow a strain.", "known_error": "For about 75 oxides and nitrides, the value at 300 K was a median 1.0 times the measured one, and 0.7 to 1.6 for eight in ten. Such cells' Young's moduli average about a fifth under the measured ones, so the speeds are probably a tenth low.", "longitudinal_and_transverse_speeds_km_per_s": [4.17, 2.24], "at_300_k_w_per_m_k": 0.71, "at_high_temperature_w_per_m_k": 0.76}, "thermodynamics": {"method": "Our harmonic sums over the same r²SCAN+rVV10 modes of our DFT code, at constant volume.", "known_error": "They weren't checked against measurements. They leave out anharmonicity, expansion, the glass transition and the configurational entropy.", "heat_capacity_j_per_g_k": {"100 K": 0.217, "150 K": 0.299, "200 K": 0.364, "250 K": 0.416, "300 K": 0.458, "400 K": 0.521, "500 K": 0.563, "600 K": 0.591}, "vibrational_entropy_at_300_k_j_per_k_and_mole_of_atoms": 20.2, "zero_point_energy_mev_per_atom": 84.4}, "vibrations": {"method": "Our sums over the same harmonic r²SCAN+rVV10 modes and Allen–Feldman diffusivities of our DFT code, with the cells pooled. A participation ratio is 1 where all atoms share a mode's energy equally.", "known_error": "They weren't checked against measurements. In four cells of various glasses, VASP's wavenumbers agreed within about 5 cm⁻¹ (root mean square). So small a cell describes the lowest band poorly, and overstates a localised mode's participation ratio.", "columns": ["per cent of the modes", "their mean diffusivity in mm²/s", "per cent of the conductivity at 300 K", "their mean participation ratio at Γ", "per cent of the infrared intensity at Γ, by the Born charges of every cell"], "by_wavenumber_per_cm": {"0 to 100": [14.4, 0.475, 35.9, 0.19, 1.6], "100 to 200": [16.3, 0.302, 25.0, 0.37, 5.4], "200 to 300": [11.8, 0.212, 11.8, 0.35, 3.2], "300 to 400": [10.8, 0.207, 9.4, 0.36, 4.3], "400 to 500": [11.8, 0.243, 10.4, 0.42, 11.2], "500 to 600": [4.7, 0.141, 2.1, 0.32, 2.7], "600 to 700": [4.2, 0.116, 1.2, 0.26, 3.2], "700 to 800": [4.8, 0.116, 1.1, 0.19, 4.4], "800 to 900": [2.3, 0.042, 0.1, 0.07, 7.6], "900 to 1000": [7.5, 0.127, 1.1, 0.15, 27.3], "1000 to 1100": [9.3, 0.189, 1.6, 0.2, 24.2], "1100 to 1200": [2.0, 0.206, 0.3, 0.1, 5.0]}}, "dielectric_response": {"method": "Perturbation theory in r²SCAN+rVV10 by our DFT code, on a shifted 2×2×2 mesh, with the ions' part from the harmonic modes at Γ. One soft mode can dominate that part in a cell, so these are medians over every cell.", "known_error": "These weren't themselves checked against measurements. In 356 oxide cells both constants were a median 2% above those of a method in VASP, whose static constant erred by about 25% against measured oxides. That one was 1.6 to 1.8 times too high for five of nine films with much La or Zr, and only 0.4 to 0.6 of the four highest measured constants, those of Nb₂O₅, SrTa₂O₆, LaLuO₃ and a bismuth borate.", "electronic_dielectric_constant": 2.67, "static_dielectric_constant": 9.78, "mean_born_charges_e": {"Ba": 2.62, "O": -1.8, "Si": 3.08}}, "run_times": ["r²SCAN+rVV10 relaxation, perturbation theory with a field and Allen–Feldman sums in our DFT code, 6 runs (99 to 102 atoms): 472 to 608 s each on 16 vCPUs (AMD EPYC)."]}